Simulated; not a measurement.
{"formula": "Zr2CN", "space_group": "R-3m", "property": "Bader charges", "method": {"name": "r²SCAN, with Bader's analysis of the density", "program": "our DFT code", "known_error": "In our tests on over 100 crystals, our DFT code's and VASP's mean charges of an element differed by 0.01 e in the median, and by about 0.3 e at most, in perchlorates, where our DFT code's match a calculation with all the electrons."}, "notes": ["A Bader charge is not an oxidation state: in a salt it's usually smaller, and in an alloy it also counts how the atoms share the space.", "Our own script averages the atoms' charges, and gives any maximum of the density on a bond between two like atoms of a non-metal or metalloid to those atoms.", "Electrons between the atoms, as in an electride, count as an atom's unless the density has a maximum there."], "caution": "The crystal's structure or ground state is in some doubt; see the notes after the results.", "structure": {"cell": {"a": 3.288, "c": 16.118}, "sites": [["Zr", "6c", 0, 0, 0.2509], ["C", "3a", 0, 0, 0], ["N", "3b", 0, 0, 0.5]], "relaxed_in": "r²SCAN", "starting_structure": "a calculated one from the Materials Project"}, "values": {"mean_charges_e": {"Zr": 2.03, "C": -2.15, "N": -1.9}, "mean_basin_volumes_Å3": {"Zr": 11.4, "C": 14.3, "N": 13.2}}, "ground_state": {"method": "r²SCAN", "program": "our DFT code", "energy_above_hull_meV_per_atom": 8, "magnetic_order": "none"}, "notes_on_the_results": {"notes": ["The remaining notes are on the crystal's structure and ground state.", "The crystal lies 8 meV per atom above another structure of this formula, one from our own calculations in space group I4_1/amd."]}, "run_times": {"this_property": ["Our DFT code, r²SCAN single point with Bader charges (4 atoms, 4,000 k-points): 14 s on 4 vCPUs (AMD EPYC)."]}}